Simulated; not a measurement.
{"formula": "Sc5Mg2Ir2Au", "space_group": "P4/mbm", "property": "plasma frequency and Fermi velocity", "method": {"name": "r²SCAN", "program": "The DFT code and BoltzTraP2 26.3.1", "known_error": "In our tests on 28 metals, its plasma frequencies missed the measured ones by 13% in the median and were mostly too high, most of all in the magnets Fe and FeSn, at 1.7 and 2.6 times the measured."}, "notes": ["BoltzTraP2 interpolated the bands from 2295 irreducible k-points. The sums over the Fermi surface are at 300 K, without spin–orbit coupling. The plasma frequency is Drude's, unscreened. All electrons are taken to have one mean free path λ, which isn't calculated. Correlations that make electrons heavier are left out."], "values": {"plasma_frequency_eV": 2.55, "rms_fermi_velocity_1e5_m_per_s": 2.39, "resistivity_times_mean_free_path_1e-16_ohm_m2": 20.4, "lowest_plasma_frequency_eV": 2.03, "highest_plasma_frequency_eV": 3.35, "resistivity_times_mean_free_path_along_best_axis_1e-16_ohm_m2": 13.9, "resistivity_times_mean_free_path_along_worst_axis_1e-16_ohm_m2": 26.6}, "structure": {"cell": {"a": 10.987, "c": 3.487}, "sites": [["Sc", "2c", 0, 0.5, 0.5], ["Sc", "8j", 0.0726, 0.2014, 0.5], ["Mg", "4g", 0.1741, 0.6741, 0], ["Ir", "4g", 0.3686, 0.8686, 0], ["Au", "2a", 0, 0, 0]], "relaxed_in": "r²SCAN", "starting_structure": "a calculated one from the Alexandria database"}, "ground_state": {"method": "r²SCAN", "program": "dft", "energy_above_hull_meV_per_atom": 86, "magnetic_order": "none"}, "notes_on_the_results": {"notes": ["The plasma frequency is 2.03 eV in the ab plane and 3.35 along c, with a root mean square of 2.55. On their own k-mesh, these sums have 0.92 states per eV and atom at the Fermi level.", "The resistivity times λ is 26.6 × 10⁻¹⁶ Ω m² in the ab plane and 13.9 along c, with a harmonic mean of 20.4."]}, "run_times": {"this_property": ["r²SCAN single point with band energies, 14 runs (20 atoms, 108 k-points): from 24 s (bands at 30 k-points) to 2.7 min (bands at 765 k-points) on 16 vCPUs, summing to 21 min.", "BoltzTraP2, band interpolation and Boltzmann transport, 6 runs (20 atoms): from 3 s (13 bands, 30 irreducible k-points) to 55 s (14 bands, 2,295 irreducible k-points) on 4 vCPUs (AMD EPYC), summing to 78 s.", "Together these used 5.8 vCPU-hours."]}}